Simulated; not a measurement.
{"material": "amorphous SiO₂/largely crystalline HfO₂ with an oxide layer of 75% Pa and 25% Ga", "family": "dipole layers between amorphous silica and largely crystalline hafnia", "design": {"dopant": "Pa", "codopant": "Ga", "share": 25}, "added_cations_1e14_per_cm2": {"Ga": 1.81, "Pa": 5.44}, "method": "Learned potentials made this structure. NEP89 quenched the two films, and PET-MAD relaxed them, and then, with every mass set to 25 u, melted the middle of the stack at 5000 K, held it at 3200 K for 4.5 ps, cooled it to 1400 K in 9 ps and then to 100 K, and relaxed it. r²SCAN in our DFT code at 500 eV (PAW, Γ point, dipole correction) then relaxed it for up to 12 steps, towards 0.12 eV/Å. Atoms tagged 0 stayed where the potentials put them, and those tagged 2 moved as one body. The undoped stacks' and crystalline oxides' values were calculated beforehand in our DFT code, with the same PAW files. A threshold shift is the vacuum step of a blank, which is the same stack with a layer of HfO₂, less this stack's.", "check_against_measurements": {"summary": "This method missed its check against measured shifts twice. At first, against the stack with no layer, only three of La, Al, Y, Mg and Sc had the right sign, where four were asked. The blank was brought in after that, and Ti, Ta, Sr and three lanthanides were tried, the last with Y standing in for them in the melt. Differences between layers were then 0.32 V off (root mean square), where 0.25 was allowed and predicting no change gives 0.44. Against the blank, ten of the 11 shifts were too negative, and two of the three measured as positive weren't reproduced. The most negative shift was about twice the largest reported for it, and for the four new elements with negative measured shifts, differences were no better than predicting none. So the check supports a large change's direction, and not its size. Most measured doses are unknown, and two values are inferred from abstracts. The other elements, and the gap, thickness and energy, are unchecked.", "properties": {"threshold shift": {"bar": "missed, with differences between layers 0.32 V off, where 0.25 was allowed and predicting no change gives 0.44, and two of three measured positive shifts not reproduced", "least_change_taken_as_resolved": "0.75 V"}}}, "limits": "There is no silicon channel, gate metal or fixed charge, and the layer was put at the interface by hand. The potentials have no explicit long-range electrostatics. PET-MAD's energies favour large dipoles more than r²SCAN's do, so it probably exaggerates differences between layers. The slab's free faces can set its gap. The melt's height is fixed by an assumed volume for each oxide, which the added thickness mostly repeats.", "zero_of_the_shifts": "The blank only adds HfO₂ to HfO₂, which should shift nothing, yet its vacuum step lies 0.26 ± 0.05 V from that of the stack with no layer, for an unknown cause. So the zero of these shifts is unsure by about that much, and those from the blank were mostly more negative than the measured ones. This layer's mean shift is negative from the blank and positive from the stack with no layer, so the calculation doesn't show which way it moves a threshold.", "cells": 128, "threshold_shift_V": {"mean": -0.136, "standard_error": 0.065}, "added_thickness_angstrom": {"mean": 3.018, "standard_error": 0.021}, "slab_gap_r2SCAN_plus_HSE06_opening_eV": {"mean": 4.13, "standard_error": 0.054}, "energy_per_cation_from_crystalline_oxide_eV": {"mean": 0.242, "standard_error": 0.03}, "single_cells_shifts_V": [0.42, -0.25, -1.59, -0.69, -0.09, -1.15, 0.05, -0.3, -0.95, -0.82, 0.27, -0.84, -1.62, 0.6, 0.4, 0.99, -1.02, 0.06, 0.62, -0.25, -0.57, -0.28, 0.79, -0.39, -0.05, -0.0, -1.12, -0.76, -0.04, 0.06, 0.41, -0.07, 0.25, 1.04, -0.3, -0.68, -0.16, 0.17, -0.16, -0.31, 0.45, -0.83, -0.75, -0.68, -1.74, -0.52, 0.38, 0.7, 1.06, 1.16, -0.44, -0.54, 0.27, -0.19, 0.78, -0.73, -0.92, -0.39, 0.34, -1.24, 0.84, -0.09, 0.25, -0.28, -0.13, 0.97, -1.05, 0.12, 0.32, 0.7, 0.06, 1.1, 1.2, 0.47, -0.47, -2.35, -0.06, 0.62, -0.55, 0.65, -0.72, 0.73, -0.58, -1.82, -1.19, 0.02, -0.79, -0.25, 0.19, 0.23, -0.1, -0.44, 1.56, 1.61, 0.76, -0.45, -0.78, -0.11, 0.77, -0.64, -0.03, -0.25, 0.19, -0.95, 0.96, 0.14, -0.47, -1.81, 0.26, -0.76, -0.1, 0.25, 0.27, 0.15, -1.7, 0.39, 0.4, -0.16, -0.64, 0.68, 0.37, -0.38, -0.34, -0.23, -0.67, -0.83, -0.12, -0.14], "report": "Means over 128 cells, each ± its standard error. Learned potentials melted, quenched and relaxed them, and r²SCAN relaxed their middles further.\nThreshold shift from the blank: −0.14 ± 0.06 V. Single cells scatter by 0.73 V, with quartiles of −0.64, −0.12 and +0.35 V.\nThat is a dipole of −0.05 ± 0.02 D for each added cation, counted positive where the hafnia's side is positive.\nFrom the stack with no layer, the shift would be +0.13 ± 0.07 V. The check against measurements didn't settle which zero is better. The two zeros give opposite signs here.\nFormal ionic charges on the same atoms, with no electronic screening, would give −0.59 ± 0.37 V from the blank.\nIn 4 of the cells, HSE06 at fixed atoms moves the shift by −0.04 ± 0.03 V. That isn't included.\nNo measured shift was compared for Ga.\nNo measured shift was compared for Pa.\nGa: effective coordination number 4.1, with Ga–O bonds of 1.86 Å. Of its oxygens, 39% also bind Si and 45% Hf. Its depths have a standard deviation of 2.4 Å.\nPa: effective coordination number 5.3, with Pa–O bonds of 2.17 Å. Of its oxygens, 30% also bind Si and 57% Hf. Its depths have a standard deviation of 2.0 Å.\nAgainst the stack with no layer, Si–O–Si bridges change by −2.6 ± 0.2 a cell, and oxygens on just one Si by +5.3 ± 0.4. Against the blank, whose HfO₂ itself opens about two bridges, they change by −0.6 ± 0.2 and +1.2 ± 0.4.\nThickness added to the stack with no layer: +3.02 ± 0.02 Å. The melt was held 2.97 Å taller, by an assumed 41.0 Å³ for each added cation with its oxygen, so this thickness mostly repeats an input.\nGap of the whole slab: 4.13 ± 0.05 eV, against 5.09 in the blank. It is r²SCAN's mean of 2.71 eV, plus the 1.42 eV that HSE06 adds in 4 of the cells.\nIn r²SCAN the highest filled state lies 92% on O, with 35% in the two unmelted outer layers. In r²SCAN the lowest empty state lies 88% on Pa, 11% on O, with 1% in the two unmelted outer layers. A state's shares are as our DFT code divides it among the atoms, and another division would give other shares.\nEnergy to take in a cation from Ga₂O₃ (space group 12, relaxed in r²SCAN in VASP) and Pa₂O₅ (space group 15, relaxed in r²SCAN in VASP): +0.24 ± 0.03 eV. It includes what the fast quench leaves in the glass.\nr²SCAN's root mean square force on the melted atoms was 0.33 eV/Å before it relaxed them. The largest force left in a cell has a median of 0.10 eV/Å, and is at most 1.35.", "run_times": ["melt and quench of 2 cells with the learned potential PET-MAD, 64 runs (170 atoms): 2,707 to 6,638 s each on 4 vCPUs (AMD EPYC, Intel Xeon).", "r²SCAN relaxation in our DFT code, 128 runs (170 atoms): 291 to 1,567 s each on 16 vCPUs (AMD EPYC, Intel Xeon).", "HSE06 single point in our DFT code, 4 runs (170 atoms): 476 to 1,054 s each on 16 vCPUs (AMD EPYC, Intel Xeon)."]}